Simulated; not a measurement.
{"formula": "CsNbB2O6", "space_group": "Pmn2_1", "property": "point defect", "of": {"defect": "F on O's site", "site": ["O", "2a", 0, 0.937, 0.3889]}, "method": {"name": "r²SCAN supercell at one k-point, searched from several starting structures in PBEsol, relaxed in VASP, given its energies by single points in our DFT code, corrected for its size, and set against HSE06's band edges", "program": "VASP 6.6.1 for the supercells' structures, with our DFT code for their energies, our DFT code for the band edges and the permittivity, and pydefect 0.10.1 for the correction", "known_error": "Twenty donors' levels were 0.15 eV from measured ones on average, but the seven deeper than 0.1 eV were 0.4 off and the worst 1.4; formation energies were 0.5 eV off for Schottky and Frenkel pairs, nearly all in halides, and a like calculation of neutral oxygen vacancies was 0.8 eV off. All those tests but the oxygen vacancies' had VASP's energies for the supercells, and not our DFT code's. The cells weren't relaxed again in our DFT code, which would usually change the energies only slightly. A capture's relaxation and emission peak are more sensitive to that."}, "notes": ["Only the nearest neighbours are listed, so longer bonds may be left out. In such a compound of Nb, HSE06's gap may be too wide as well as too narrow, and the levels' depths err with it. The edges' error also passes into the formation energies of charged states, and of those with a shallow or localised carrier.", "The remaining notes are on the crystal's structure and ground state.", "In a wide-gap oxide of Ti, V, Nb, Ta, Mo or W, the gap in r²SCAN is typically 0 to 15% below the measured edge of absorption, by our tests."], "caution": "Some of these results are doubtful; see the notes after them.", "structure": {"cell": {"a": 7.579, "b": 3.996, "c": 9.766}, "sites": [["Cs", "2a", 0, 0.0305, 0], ["Nb", "2a", 0, 0.3859, 0.3897], ["B", "4b", 0.1632, 0.5111, 0.678], ["O", "2a", 0, 0.5346, 0.7439], ["O", "2a", 0, 0.937, 0.3889], ["O", "4b", 0.1765, 0.4408, 0.5429], ["O", "4b", 0.191, 0.4346, 0.2551]], "relaxed_in": "r²SCAN", "starting_structure": "a measured one from the Crystallography Open Database"}, "values": {"host_band_gap_eV": 4.82, "stable_charges": [1, 0], "further_charges_may_be_stable": true, "transition_levels": [{"charges": "+1/0", "above_valence_band_eV": 3.83, "below_conduction_band_eV": 0.99, "kind": "electron localised at the defect"}], "formation_energy_with_fermi_level_at_valence_band_top_eV": {"+1": -3.96, "0": -0.14}, "formation_energy_with_fermi_level_in_mid_gap_eV": -1.56, "growth_for_these_energies": {"favours_the_defect": "most", "chemical_potentials_from_elements_at_0_K_eV": {"F": -4.19, "O": -3.77}, "in_equilibrium_with": ["solid NbBO₄ from the Materials Project", "solid NbB from the Materials Project", "solid CsBF₄ from the Materials Project"]}, "unpaired_electrons": {"+1": 0, "0": 1}, "capture_of_a_carrier": {"charge_before": 0, "captures": "hole", "zero_phonon_line_eV": 3.82, "relaxation_energy_eV": 0.65, "mean_phonon_energy_meV": 124, "huang_rhys_factor": null, "classical_barrier_to_nonradiative_capture_eV": 3.9, "emission_peak_if_radiative_eV": 3.18, "emission_width_at_300_K_eV": 0.67}}, "ground_state": {"method": "r²SCAN", "program": "our DFT code", "energy_above_hull_meV_per_atom": 0, "magnetic_order": "none"}, "notes_on_the_results": {"notes": ["Its formation energy is below zero at every Fermi level, so either the crystal takes up this defect in bulk, or a competing phase that would limit it isn't listed.", "Charges from +1 to −1 were calculated, in a supercell of 80 atoms whose images lie 11.0 Å apart. There, at one mean-value k-point, away from Γ, VASP relaxed twelve defect structures with PBEsol, and then, with r²SCAN, the best at each charge that the defect held. A relaxation stops, often at its first step in the second functional, once it is predicted to gain under 4 meV more in the first or 8 meV in the second, and that gain is counted. One that runs out of steps may have up to 50 meV left. The size correction (after Kumagai and Oba) uses a static permittivity of 8.4 to 10.6 by axis. Of three sites it is on the one that is lowest at a charge of +1, by 1.20 and 2.19 eV in PBEsol. Its other charges were started only there, and on another site its levels may differ. Of the four sites that O has, only three were calculated.", "Aligned by the mean electrostatic potential, HSE06's valence-band top lies 0.74 eV below r²SCAN's, and its conduction-band bottom 0.27 eV above r²SCAN's, whose gap is 3.81 eV with the supercell's settings. Unless it is said below, a deep level stays put while those edges move, so its depth changes by that edge's shift.", "The formation energies and levels are from single points in our DFT code with r²SCAN, at the same k-point, on the structures that VASP relaxed: the perfect cell's and the defect's at charges of +1 and 0, and also as the trapped electron distorts it. The elements' energies are our DFT code's too, as the chemical potentials are. The structures, the spins, the orbitals that decide which states count and the relaxation that follows a capture are VASP's. So are r²SCAN's own gap and band edges above, and the energy by which the perfect crystal traps a carrier, which therefore compares only roughly with the energies here.", "At the level (+1/0) the electron is localised on a single Nb (one with 6 O neighbours). Its energy is taken from the orbital that it fills, in the distorted cell with that orbital empty, since r²SCAN would spread it out, and moves with the conduction-band bottom from r²SCAN to HSE06. It isn't known whether the defect can turn negative, since no starting structure put a second electron into the first one's distortion.", "At a charge of +1, it has 2 Nb at 2.10 to 2.20 Å, where O had 2 Nb at 1.79 to 2.20 Å. At a charge of 0 the defect has the localised electron. 58% of its orbital is on one Nb, with 24% in all on two more Nb nearby. The first Nb's 6 bonds to O, of 1.96 to 2.02 Å, lengthen by between 0.01 and 0.05 Å.", "At a charge of 0 the defect can capture a hole from the valence-band top, which frees 3.82 eV. The atoms then move, by 1.9 amu^½ Å in mass-weighted distance, and give 0.65 eV to phonons, so the emission peaks at 3.18 eV. Of that relaxation, 0.37 eV is the correction for the cell's size, mostly for the ions' polarisation beyond it. The motion and its forces are only those within the cell. By the forces that set off that motion, the phonons' mean energy is 124 meV, and so the Huang–Rhys factor is 5.2. That makes the band 0.67 eV wide at half its height in the cold, and 0.67 eV at 300 K. The two states' parabolas cross 3.9 eV up, which is the classical barrier to capture without light. Any error in HSE06's gap passes into these energies. Stiff modes rule the phonons' mean energy, and far softer ones the atoms' motion, so that Huang–Rhys factor can't be trusted. The hole is taken from its band's edge, though by this method it first traps itself in this crystal, by 0.85 eV, which would lower the zero-phonon line by as much. In our tests in GaN, this method's emission peaks were 0.15 to 0.9 eV too low.", "At a charge of −1 the extra electrons spread widely from each of the search's usual starting structures that settled in PBEsol, whose conduction band lies too low. So four distorted starting structures were relaxed again at a k-point where that band lies 0.07 eV higher. None gave a settled structure with those electrons localised in the gap. A DX centre isn't ruled out.", "By this method an electron also traps itself in the perfect crystal, by 0.27 eV, so no more than the rest of its depth binds it to the defect.", "F₂ and O₂ are taken as no richer than at 1000 K and 1 bar, and all else is at 0 K. With the Fermi level less than 3.96 eV above the valence-band top its energy is below zero, so it would form until it had pushed the Fermi level back."]}, "run_times": {"this_property": ["Our DFT code, r²SCAN single point, 5 runs: from 16 s (20 atoms, 36 k-points) to 98 s (80 atoms, 1 k-point, spin-polarised) on 4 vCPUs (Intel Xeon), summing to 4.2 min.", "Our DFT code, HSE06 single point with band energies (20 atoms, 20 k-points, bands at 4 k-points): 45 s on 16 vCPUs (AMD EPYC).", "Our DFT code, r²SCAN single point with band energies (20 atoms, 72 k-points, bands at 4 k-points): 23 s on 4 vCPUs (AMD EPYC).", "Our DFT code, r²SCAN DFPT Γ-point phonons, permittivity and Born charges with their ground state (20 atoms, 36 k-points, further k-points of its own for the field's response): 57 s on 16 vCPUs (AMD EPYC).", "pydefect, finite-size charge corrections, 15 runs: 2 to 4 s each on 4 vCPUs (AMD EPYC), summing to 41 s.", "Our DFT code, r²SCAN single point with band energies (20 atoms, 72 k-points, bands at 14 k-points): 49 s on 4 vCPUs (Intel Xeon).", "Its runs, timed or not, include those on the perfect crystal, and any on an element, but not those behind its hull of competing phases."]}}